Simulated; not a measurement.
{"material": "amorphous C₈₁H₁₉ at 3.125 g/cm³", "nominal_atomic_percent": {"C": 81.0, "H": 19.0}, "how_its_cells_were_made": "Learned potentials (NEPs) cooled 6 melts of about 116 atoms (starting temperature 4000 K) at 8.8 to 35 K/ps, at the stated density. Of several coolings of each, the amorphous one of lowest energy was annealed by the learned potential PET-MAD. The amorphous ones were 4 from NEP89. VASP, in r²SCAN+rVV10 without spin, then relaxed each glass's atoms at 0 K. Springs hindered gas molecules from forming while it was hot. The density is an input. So fast a quench leaves far more dangling bonds than a real film has, and the composition may really crystallise or unmix.", "cell": "Number 1 of 4. One cell's values scatter about the glass's.", "atoms_in_the_cell": {"C": 94, "H": 22}, "structure": {"method": "A learned potential's quench, last relaxed in r²SCAN+rVV10 by our DFT code.", "cubic_cell_side_angstrom": 8.489, "positions_angstrom": {"C": [[5.0, 6.41, 1.29], [0.6, 3.86, 5.94], [2.04, 3.52, 5.23], [5.37, 8.1, 3.19], [5.23, 1.25, 6.34], [4.36, 3.38, 6.75], [2.96, 5.24, 7.04], [3.89, 3.64, 1.91], [1.47, 1.32, 5.27], [3.51, 2.03, 3.9], [8.28, 1.31, 7.2], [2.09, 5.12, 1.12], [5.16, 5.86, 2.57], [6.5, 3.15, 7.62], [7.3, 5.56, 6.18], [0.09, 3.99, 0.11], [7.72, 3.29, 3.99], [3.0, 5.8, 0.05], [3.45, 7.0, 5.3], [4.83, 4.03, 0.75], [4.13, 4.37, 4.33], [4.56, 2.94, 4.49], [6.03, 4.63, 2.7], [2.54, 5.83, 5.66], [2.9, 3.01, 6.42], [5.26, 6.83, 3.57], [2.67, 4.71, 4.63], [7.17, 2.21, 3.19], [1.17, 7.1, 2.25], [1.78, 5.02, 3.48], [1.14, 6.19, 5.61], [0.25, 2.87, 1.1], [3.84, 0.7, 4.52], [2.57, 7.9, 7.46], [5.03, 7.22, 7.09], [5.17, 1.58, 1.67], [6.38, 4.68, 5.36], [0.82, 7.5, 5.3], [6.0, 0.38, 5.41], [8.44, 1.59, 5.76], [0.64, 5.15, 0.79], [0.83, 0.85, 7.94], [4.42, 4.88, 6.64], [0.4, 6.37, 0.05], [7.09, 6.92, 5.82], [2.13, 5.96, 2.41], [7.46, 6.65, 8.38], [7.09, 4.22, 8.46], [2.35, 3.91, 7.41], [2.61, 1.53, 6.41], [6.51, 2.42, 1.84], [3.85, 0.75, 6.02], [5.22, 5.75, 7.55], [7.06, 1.73, 7.96], [2.49, 3.79, 1.49], [4.88, 6.59, 4.93], [7.57, 0.95, 3.58], [5.24, 2.65, 5.82], [7.56, 1.85, 0.92], [5.26, 7.71, 0.93], [7.74, 8.48, 2.58], [3.86, 2.15, 2.37], [5.65, 0.99, 7.78], [4.52, 4.57, 2.92], [6.56, 3.33, 6.06], [7.95, 2.97, 5.45], [0.55, 0.15, 0.6], [1.64, 8.44, 4.8], [2.28, 0.87, 7.67], [3.7, 7.8, 6.55], [2.95, 8.03, 4.32], [8.23, 7.11, 2.76], [2.02, 2.34, 4.31], [4.71, 1.74, 0.18], [1.74, 2.67, 1.41], [5.78, 7.42, 5.83], [4.96, 5.16, 5.29], [0.21, 5.25, 5.88], [1.21, 7.38, 0.81], [7.99, 7.8, 5.45], [2.62, 7.24, 0.27], [5.4, 0.15, 1.92], [0.91, 3.64, 7.39], [6.94, 4.56, 3.92], [3.26, 1.27, 0.26], [8.03, 0.55, 1.35], [4.97, 3.1, 8.1], [2.71, 1.54, 1.59], [5.38, 8.11, 8.13], [6.77, 5.52, 7.7], [5.25, 0.57, 4.19], [7.5, 0.61, 5.05], [6.25, 3.92, 1.38], [4.52, 5.49, 0.34]], "H": [[2.79, 3.61, 8.31], [0.96, 2.6, 7.48], [0.11, 5.18, 1.74], [7.63, 5.37, 3.82], [8.45, 3.37, 2.0], [7.04, 6.8, 0.85], [1.4, 2.37, 3.42], [7.34, 7.58, 7.84], [5.59, 1.47, 3.77], [0.85, 6.25, 7.58], [3.28, 7.72, 0.96], [0.2, 3.49, 3.57], [1.56, 7.97, 2.74], [7.56, 6.43, 2.26], [0.82, 5.29, 3.86], [3.11, 6.37, 2.52], [8.19, 6.84, 3.79], [5.38, 2.9, 3.8], [2.3, 0.68, 2.12], [1.71, 7.5, 6.98], [1.62, 4.07, 3.01], [3.02, 7.7, 3.31]]}}, "density": {"method": "It's an input.", "g_per_cm3": 3.12}, "pressure": {"method": "The static pressure at that density, in r²SCAN+rVV10 by our DFT code.", "known_error": "It was within 1.5 GPa of VASP's in 19 films. It depends on the quench, and isn't a prediction of a deposited film's stress.", "caution": "Some of these results are doubtful; see the notes after them.", "gpa": 37.6, "notes_on_the_results": {"caution": ["At this density the quenched network is strongly compressed, so the values below aren't those of a film that is free of stress."]}}, "thermal_conductivity": {"method": "Calculated by the harmonic theory of Allen and Feldman, in r²SCAN+rVV10 without spin, by our plane-wave PAW DFT code. That relaxed the cell's atoms again at its volume, to 0.003 eV/Å, and found its force constants by perturbation theory, at 500 eV and the k-point (¼, ¼, ¼). They were interpolated to 4×4×4 wavevectors. The long-ranged forces of the Born charges are left out in this cell, where the filled and empty levels at that k-point, which may be a defect's, lie within 0.5 eV, and the levels there are smeared by 0.05 eV. A mode's diffusivity sums its couplings to the others by the heat flux, and we gave that sum's delta function a Gaussian's standard deviation of 3.1 meV, which is four spacings of the lower half of the modes. The modes have Bose–Einstein statistics, and the structure is frozen at every temperature. Anharmonicity, the long free paths of sound waves, any electrons' heat and a film's interfaces are left out.", "known_error": "It failed its check, and can read far too low. For 17 films of silicon nitride, silicon and carbon at room temperature, it gave a median 0.7 of the measured value, and 0.4 to 1.0 for eight in ten. It told them apart no better than one constant does. Hydrogenated silicon came out at a third of the measured value, and a bulk diamond-like carbon at under a tenth. Three carbon films read 0.8 to 1.5 at room temperature, and 0.4 to 0.9 at 100 K.", "cautions": ["Some of these results are doubtful; see the notes after them."], "at_300_k_w_per_m_k": 2.23, "along_x_y_and_z_at_300_k_w_per_m_k": [2.08, 2.47, 2.14], "by_temperature_w_per_m_k": {"100 K": 0.434, "150 K": 0.874, "200 K": 1.35, "250 K": 1.81, "300 K": 2.23, "400 K": 2.89, "500 K": 3.36, "600 K": 3.68}, "notes_on_the_results": {"cautions": ["In this cell, halving or doubling the Gaussian changes the value at 300 K by 15%.", "In this cell, halving or doubling the Gaussian changes the value at 100 K by 45%."]}}, "notes_on_the_results": {"remarks": ["2 of the 6 melts ended with crystallites or stacked layers, and are left out."]}, "run_times": ["r²SCAN+rVV10 relaxation, perturbation theory and Allen–Feldman sums in our DFT code (116 atoms): 375 s on 16 vCPUs (AMD EPYC)."]}